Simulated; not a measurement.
{"formula": "BaLa2MnS5", "space_group": "I4/mcm", "property": "surface energy and band edges", "of": {"face": "(1 0 1)", "termination": "half a plane of S, with S at 0.11 Å and La at 1.13 Å beneath it as cut"}, "method": {"name": "r²SCAN on a slab, with HSE06 for the band edges that are marked so", "program": "dft", "known_error": "Magnets with a gap are untested, and on ten faces of other crystals ionisation energies were on average 0.8 eV too low in r²SCAN and 0.4 eV off in HSE06, and up to 1.7 and 1.1 too low."}, "notes": ["The slab was started in the crystal's magnetic order, and no other was tried at the face.", "The moments are sizes, for each element's outermost atoms, however deep those lie. Each is within a sphere whose radius is about 0.4 of its atom's shortest bond, so a change in that bond at the face changes the value by that alone.", "The cut leaves half of one plane on each side, and a face that ends in a whole plane can have very different values.", "The slab's atoms weren't shaken in DFT, so any distortion that orders the orbitals at the face may have been missed. In our tests with a U on six faces whose ions have a choice of orbitals, shaking lowered two surface energies, by 12 and 23%.", "The slab is bare and stoichiometric. A learned potential (PET-OMat) chose its cut and starting positions, from which r²SCAN relaxed it, with its middle held. A reconstruction may have been missed.", "The remaining notes are on the crystal's structure and ground state.", "r²SCAN can choose the wrong magnetic order, or give one to a crystal that really has none."], "caution": "The crystal's structure or ground state is in some doubt; see the notes after the results.", "values": {"surface_energy_J_per_m2": 0.74, "ionisation_energy_eV": 5.44, "electron_affinity_eV": 3.85, "ionisation_energy_hse06_eV": 5.95, "electron_affinity_hse06_eV": 3.69, "gap_at_face_eV": 1.59, "tensile_surface_stress_averaged_over_directions_N_per_m": 0.1, "outer_atoms_move_out_from_slab_middle_A": {"S": -0.02}, "moment_within_spheres_of_topmost_atoms_μB": {"Mn": 4.0}, "their_moment_within_spheres_in_the_crystal_μB": {"Mn": 3.99}}, "structure": {"cell": {"a": 8.023, "c": 13.817}, "sites": [["Ba", "4a", 0, 0, 0.25], ["La", "8h", 0.1627, 0.6627, 0], ["Mn", "4b", 0, 0.5, 0.25], ["S", "4c", 0, 0, 0], ["S", "16l", 0.1514, 0.6514, 0.3646]], "relaxed_in": "r²SCAN", "starting_structure": "a measured one from the Crystallography Open Database", "slab": {"atoms": 108, "thickness_A": 20.8, "surface_cell": {"a": 8.94, "b": 14.44, "gamma": 96.9}}}, "ground_state": {"method": "r²SCAN", "program": "dft", "energy_above_hull_meV_per_atom": 0, "magnetic_order": "antiferromagnetic"}, "notes_on_the_results": {"notes": ["The cut breaks 9.4 La–S (3.00 to 3.14 Å), 7.8 Ba–S (3.44 to 3.45 Å) and 3.1 Mn–S (2.34 Å) bonds per nm², besides 1.6 La–La (3.69 Å) contacts, for the two new faces together.", "Another cut of this face gives 0.81 J/m², as the mean of its two sides.", "The remaining notes are on the crystal's structure and ground state.", "Without a U, the gap in r²SCAN of a compound with moments on an open d shell can be several times too narrow."]}, "run_times": {"this_property": ["The learned potential PET-OMat, first guess at the structure, which DFT may not use (18 atoms): 13 s on 4 vCPUs (AMD EPYC).", "The learned potential PET-OMat, screening and relaxations of candidate slabs, 3 runs (at most 96 atoms): from 68 s (1 face) to 5.3 min (12 faces) on 16 vCPUs, summing to 7.7 min.", "r²SCAN relaxation in a fixed cell, 8 runs (spin-polarised, cell with vacuum): from 35 s (36 atoms, 4 k-points, 5 steps) to 3.8 min (108 atoms, 4 k-points, 5 steps) on 16 vCPUs (AMD EPYC), summing to 17 min.", "r²SCAN single point, 14 runs (spin-polarised): from 26 s (36 atoms, 4 k-points, cell with vacuum) to 3.4 min (108 atoms, 6 k-points, cell with vacuum) on 16 vCPUs (AMD EPYC), summing to 17 min.", "r²SCAN single point, 3 runs (18 atoms, spin-polarised): from 47 s (36 k-points) to 57 s (30 k-points) on 4 vCPUs (AMD EPYC), summing to 2.7 min.", "r²SCAN single point with band energies, 4 runs (spin-polarised, cell with vacuum): from 2.6 min (54 atoms, 9 k-points, bands at 20 k-points) to 9.3 min (108 atoms, 6 k-points, bands at 17 k-points) on 16 vCPUs (AMD EPYC), summing to 23 min.", "r²SCAN single point with band energies (18 atoms, 16 k-points, bands at 1 k-point, spin-polarised): 16 s on 4 vCPUs (AMD EPYC).", "HSE06 single point with band energies (18 atoms, 16 k-points, bands at 3 k-points, spin-polarised): 55 s on 16 vCPUs (AMD EPYC).", "HSE06 single point, 4 runs (spin-polarised, cell with vacuum): from 75 s (36 atoms, 4 k-points) to 5.8 min (54 atoms, 4 k-points) on 16 vCPUs (AMD EPYC), summing to 17 min.", "Together these used 22 vCPU-hours.", "These runs were for 4 cuts of its faces together."]}}